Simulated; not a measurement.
{"formula": "Sr6Ni5O15", "space_group": "R32", "property": "relaxed structure and formation energy", "method": {"name": "r²SCAN+U (U = 2.4 eV on Ni)", "program": "dft", "known_error": "On oxides and halides with a U in our tests, it missed measured formation enthalpies by 0.03 eV per atom and volumes by 1% on average. Its competing phases and elements may have used one too. Put on one zero, their energies agreed within 0.13 meV per atom in nine of ten, but about one magnetic run in fifty ended in another state."}, "notes": ["A learned potential took the relaxation's first steps, and DFT finished it. No distortion of lower symmetry was looked for, except any that an order of spins or orbitals brings, so the crystal may be unstable against one.", "The hull is built from a list of measured and predicted phases of these elements, in the same method. Most of those were relaxed by a learned potential and then loosely by DFT, which in a few left the potential's cell as it was.", "The energies of the metals with a U, and of O₂, F₂ and Cl₂, each have a shift that is fitted to measured formation enthalpies.", "A label such as Sr1 counts that element's sites, in the structure's order.", "The formation energy is relative to fcc Sr (ferromagnetic in r²SCAN, unlike the real metal; the moments lower that metal by about 8 meV per Sr atom), Ni's fitted energy and O₂'s fitted energy.", "Our list of phases has no other structure of this formula, so none was compared.", "In our tests on oxides of divalent Mn or Ni, the gap in r²SCAN with a U was mostly too narrow, by up to 1.8 eV.", "r²SCAN+U can choose the wrong magnetic order, or give one to a crystal that really has none."], "caution": "Some of these results are doubtful; see the notes after them.", "values": {"formation_energy_eV_per_atom": -2.006, "energy_above_hull_meV_per_atom": 9, "band_gap_eV": 1.18, "gap_is_direct": false, "least_direct_gap_eV": 1.24, "density_g_per_cm3": 5.46, "volume_Å3_per_atom": 12.39, "magnetic_order": "ferromagnetic", "kind_of_order_is_decided_in_this_method": false, "net_moment_μB_per_formula_unit": 2.0, "dimensions_of_bonding": 3, "is_polar": false, "nearest_neighbours_Å": {"Ni–O": 1.82, "Sr–O": 2.43}, "neighbours": {"Sr1": "10 O (8 at 2.43 to 2.66 and 2 at 3.08 Å)", "Sr2": "10 O at 2.49 to 2.92 Å", "Ni1": "6 O at 2.13 Å [distorted NiO₆ trigonal prism]", "Ni2": "6 O (3 at 1.82 and 3 at 1.95 Å) [NiO₆ octahedron, angles 81 to 97°]", "Ni3": "6 O at 1.86 Å [NiO₆ octahedron, angles 83 to 97°]", "O1 and O2": "2 Ni at 1.86 to 1.95 Å (80° apart) and 4 Sr at 2.49 to 2.90 Å", "O3": "2 Ni at 1.82 and 2.13 Å (83° apart) and 4 Sr at 2.43 to 3.08 Å"}, "shortest_distances_of_other_pairs_Å": {"Ni–Ni": 2.39, "Sr–Ni": 3.18, "Sr–Sr": 3.63}, "lowest_mixture_of_other_formulas": [{"formula": "Sr4Ni3O9", "space_group": "P321", "share_of_atoms": 0.615, "formation_energy_eV_per_atom": -2.105, "structure_is_from": "the Materials Project"}, {"formula": "SrNiO3", "space_group": "Pnma", "share_of_atoms": 0.385, "formation_energy_eV_per_atom": -1.87, "structure_is_from": "our own calculations"}], "energy_above_that_mixture_meV_per_atom": 9}, "structure": {"cell": {"a": 9.435, "c": 12.535}, "sites": [["Sr", "9d", 0.3534, 0, 0], ["Sr", "9e", 0.6648, 0, 0.5], ["Ni", "3a", 0, 0, 0], ["Ni", "6c", 0, 0, 0.2091], ["Ni", "6c", 0, 0, 0.4046], ["O", "9e", 0.1507, 0, 0.5], ["O", "18f", 0.0101, 0.8508, 0.6872], ["O", "18f", 0.0193, 0.1643, 0.1232]], "relaxed_in": "r²SCAN+U (U = 2.4 eV on Ni)", "before_relaxation": {"source": "a guess, made by putting other elements into another crystal's structure, and relaxing or resizing it with learned potentials", "space_group": "R32", "cell": {"a": 9.465, "c": 12.49}, "sites": [["Sr", "9d", 0.3553, 0, 0], ["Sr", "9e", 0.6691, 0, 0.5], ["Ni", "3a", 0, 0, 0], ["Ni", "6c", 0, 0, 0.2077], ["Ni", "6c", 0, 0, 0.404], ["O", "9e", 0.1514, 0, 0.5], ["O", "18f", 0.0115, 0.8517, 0.6892], ["O", "18f", 0.0229, 0.163, 0.1172]]}}, "notes_on_the_results": {"notes": ["Another state ties with parallel spins, which are shown by convention.", "The lowest orders that were compared lie within 1 meV per magnetic atom of each other, so in this method the crystal would order only below about 10 K, if at all, unless other pairs of spins couple more strongly.", "Through its 10 O, Sr1 shares faces with 8 Sr and 4 Ni, an edge with 1 Ni, and corners with 4 Sr and 6 Ni. Through its 10 O, Sr2 shares faces with 6 Sr and 4 Ni, edges with 2 Sr and 2 Ni, and corners with 6 Sr and 4 Ni. Through its 6 O, Ni1 shares faces with 2 Ni, edges with 9 Sr, and corners with 6 Sr. Through their 6 O, Ni2 and Ni3 each share faces with 6 Sr and 2 Ni, and corners with 6 Sr.", "The relaxed crystal is itself among the listed phases, one built by analogy with a form of Sr₆Co₅O₁₅.", "The magnetic order is undecided, since the lowest states are too close to rank with confidence.", "The gap depends on the order: in r²SCAN+U and on the same k-points, another state, with opposed spins and no net moment, has a gap that is 0.07 eV wider.", "Occupations of the d shells' natural orbitals, out of 1 for each spin, with U = 2.4 eV on Ni: Ni1, majority 1.00 × 4, 0.99 and minority 0.99 × 3, 0.16 × 2; Ni2, majority 1.00 × 3, 0.54 × 2 and minority 1.00 × 3, 0.53 × 2; Ni3, 1.00, 0.99 × 2, 0.54 × 2 in both spins.", "The electrons with a U may settle in several states, and this is the lowest that a search found in this cell.", "The band gap is indirect, from the zone-boundary point k = (0.5, 0, 0.5) to a point near k = (0.04, 0, 0.18). Both edges of the gap belong to the majority spin. The least direct gap within one spin lies at a point near k = (0.04, 0.01, 0.36). Here k is in the reciprocal axes of the conventional cell."]}, "run_times": {"relaxation_and_ground_state": ["The learned potential PET-OMat, first guess at the structure, which DFT may not use (26 atoms): 12 s on 4 vCPUs (AMD EPYC).", "r²SCAN+U single point, 13 runs (26 atoms, spin-polarised): from 23 s (32 k-points, light settings) to 2.2 min (32 k-points) on 4 vCPUs (AMD EPYC), summing to 14 min.", "r²SCAN+U single point, 6 runs (spin-polarised): from 20 s (52 atoms, 16 k-points, light settings) to 67 s (52 atoms, 4×4×4 k-mesh) on 16 vCPUs (AMD EPYC), summing to 3.6 min.", "r²SCAN+U search for the lowest filling of the orbitals, 3 runs (26 atoms, spin-polarised, light settings): from 39 s to 2.9 min (both of those: 3×3×3 k-mesh) on 4 vCPUs (AMD EPYC), summing to 5.4 min.", "r²SCAN+U relaxation (26 atoms, 54 k-points, spin-polarised, 6 steps): 36 s on 16 vCPUs (AMD EPYC).", "r²SCAN+U single point (26 atoms, 32 k-points, light settings): 21 s on 4 vCPUs (AMD EPYC).", "r²SCAN+U single point with band energies, 3 runs (26 atoms, 128 k-points, spin-polarised): from 47 s (bands at 36 k-points) to 53 s (bands at 42 k-points) on 16 vCPUs (AMD EPYC), summing to 2.5 min.", "Together these used 3.1 vCPU-hours."]}}